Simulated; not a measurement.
{"formula": "BaNiSn", "space_group": "Pnma", "property": "Mössbauer parameters", "of": {"nucleus": "119Sn"}, "method": {"name": "r²SCAN", "program": "dft", "known_error": "In our tests its isomer shifts missed 27 measured ones by 0.12 mm/s on average, and its splittings were typically a quarter off, and too large for tin(II)."}, "notes": ["The parameters are for atoms at rest. Velocities are for the γ ray of 23.87 keV. The splitting has the sign of eQVzz, for the excited level's tabulated quadrupole moment Q of −132 mb (Stone, IAEA, INDC(NDS)-0833, 2021).", "The isomer shift is against CaSnO₃ or SnO₂, from the density at the nucleus by a straight line that is fitted to the measured shifts of 27 sites. How well it ranks similar crystals hasn't been tested.", "Spin–orbit coupling is left out, which can move the gradients at and beside Sn. In our tests it moved some heavy elements' by next to nothing, and Bi's in Bi₂Se₃ by over half.", "Where the asymmetry is near 1, the signs and Vzz's axis say little."], "structure": {"cell": {"a": 6.053, "b": 4.431, "c": 12.689}, "sites": [["Ba", "4c", 0.1234, 0.25, 0.1406], ["Ni", "4c", 0.0864, 0.25, 0.4599], ["Sn", "4c", 0.3696, 0.25, 0.8697]], "relaxed_in": "r²SCAN", "starting_structure": "a guess, made by putting other elements into another crystal's structure, and relaxing or resizing it with learned potentials"}, "values": {"sites": {"Sn": {"isomer_shift_mm_per_s": 1.92, "quadrupole_splitting_mm_per_s": 1.34, "Vzz_1e21_V_per_m2": -14.1, "asymmetry": 0.96, "Vzz_axis": "along b"}}}, "ground_state": {"method": "r²SCAN", "program": "dft", "energy_above_hull_meV_per_atom": 79, "magnetic_order": "none"}, "notes_on_the_results": {"notes": ["By Löwdin's projections, Sn's valence shell holds 1.44 s and 3.07 p electrons, of which the p orbital along the axis of Vzz holds 1.10 electrons, and the two across it 0.99 each on average. These counts move charge from anions to cations, so they compare only between sites with like neighbours, and to about 0.03 electron. In our tests an imbalance of under 0.2 electron followed the gradient poorly. In a few test crystals an s electron was worth about +3.6 mm/s of shift, and a p electron −0.4."]}, "run_times": {"this_property": ["r²SCAN single point with electric field gradients, 2 runs (12 atoms): 12 s (576 k-points) and 22 s (270 k-points) on 16 vCPUs.", "r²SCAN single point (12 atoms, 270 k-points): 11 s on 16 vCPUs (AMD EPYC).", "Together these used 12 vCPU-minutes."]}}